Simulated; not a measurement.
{"formula": "AgHg2BS4", "space_group": "Pmn2_1", "property": "point defect", "of": {"defect": "Ag on Hg's site"}, "method": {"name": "r²SCAN supercell at one k-point, searched from several starting structures in PBEsol, corrected for its size, and set against HSE06's band edges", "program": "VASP 6.6.1, with our DFT code for the band edges and the permittivity, and pydefect 0.10.1 for the correction"}, "notes": ["Charges from +3 to −3 were calculated, in a supercell of 64 atoms whose images lie 12.1 Å apart. There, at one mean-value k-point, away from Γ, VASP relaxed 24 defect structures with PBEsol, and then, with r²SCAN, the best at each charge that the defect held. A relaxation stops, often at its first step in the second functional, once it is predicted to gain under 4 meV more in the first or 8 meV in the second, and that gain is counted. One that runs out of steps may have up to 50 meV left. The size correction (after Kumagai and Oba) uses a static permittivity of 14 to 23 by axis.", "Where Ag has a partly filled d or f shell, its levels are less sure, since r²SCAN misplaces such a shell.", "The remaining notes are on the crystal's structure and ground state.", "r²SCAN puts Cu's and Ag's filled d levels too high, so such a compound's gap is typically 0.6 to 1.1 eV too narrow, and can close."], "caution": "Some of these results are doubtful; see the notes after them.", "structure": {"cell": {"a": 7.796, "b": 6.621, "c": 6.456}, "sites": [["Ag", "2a", 0, 0.148, 0], ["Hg", "4b", 0.2432, 0.2992, 0.4694], ["B", "2a", 0, 0.8108, 0.4944], ["S", "2a", 0, 0.0816, 0.6084], ["S", "2a", 0, 0.8099, 0.1947], ["S", "4b", 0.2088, 0.6784, 0.5848]], "relaxed_in": "r²SCAN", "starting_structure": "a calculated one from the Alexandria database"}, "values": {"host_band_gap_eV": 1.64, "stable_charges": [1, -1], "transition_levels": [{"charges": "+1/-1", "above_valence_band_eV": 0.37, "below_conduction_band_eV": 1.27}], "formation_energy_with_fermi_level_at_valence_band_top_eV": {"+3": 0.83, "+2": 0.42, "+1": 0.23, "0": 0.9, "-1": 0.97}, "formation_energy_with_fermi_level_in_mid_gap_eV": 0.15, "growth_for_these_energies": {"favours_the_defect": "most", "chemical_potentials_from_elements_at_0_K_eV": {"Ag": -0.11, "Hg": -0.3}, "in_equilibrium_with": ["the phases into which the crystal would decompose, in its place", "solid HgS from the Materials Project", "solid AgBS₂ (structure by analogy)", "solid BS₂", "solid Ag₃BS₃ (structure by analogy)"]}, "opposite_growth": {"chemical_potentials_from_elements_at_0_K_eV": {"Ag": 0.0, "Hg": -0.01}, "in_equilibrium_with": ["the phases into which the crystal would decompose, in its place", "elemental Ag", "solid HgS from the Materials Project", "solid AgBS₂ (structure by analogy)", "solid B₂S₃ from our own calculations"], "adds_to_formation_energy_eV": 0.18}}, "ground_state": {"method": "r²SCAN", "program": "our DFT code", "energy_above_hull_meV_per_atom": 29, "magnetic_order": "none"}, "notes_on_the_results": {"notes": ["Aligned by the mean electrostatic potential, HSE06's valence-band top lies 0.43 eV below r²SCAN's, and its conduction-band bottom 0.23 eV above r²SCAN's, whose gap is 0.98 eV with the supercell's settings. These values leave out spin–orbit coupling, which narrows the ground state's gap by 0.02 eV. Unless it is said below, a deep level stays put while those edges move, so its depth changes by that edge's shift.", "The level (+1/−1) takes more than one electron at once (negative U), and there the charge 0 lies 0.31 eV higher.", "At a charge of −1, it has 4 S at 2.48 to 2.60 Å, where Hg had 4 S at 2.52 to 2.63 Å. At a charge of +1, it has 4 S at 2.44 to 2.57 Å, where Hg had 4 S at 2.52 to 2.63 Å, and lies 0.3 Å off the site, and two S have formed a bond of 2.10 Å.", "These energies put the crystal 29 meV per atom above its competing phases of other formulas, which is within the functional's error, so it is taken as level with them, which narrows the chemical potentials' range or fixes them.", "At a charge of +1 the defect can capture an electron from the conduction-band bottom, which frees 0.96 eV. Its luminescence isn't settled, since with the atoms held the charge of 0 didn't stay on the defect, so these numbers are only for information. The atoms then move, by 16.8 amu^½ Å in mass-weighted distance, and give 2.09 eV to phonons, which is more than that, so it gives off no light. Of that relaxation, 0.09 eV is the correction for the cell's size, mostly for the ions' polarisation beyond it. The motion and its forces are only those within the cell. By the forces that set off that motion, the phonons' mean energy is 14 meV, and so the Huang–Rhys factor is 144. The two states' parabolas cross 0.15 eV up, which is the classical barrier to capture without light. Any error in HSE06's gap passes into these energies. This capture is at the level (+1/0), 0.68 eV above the valence-band top and 0.96 eV below the conduction-band bottom. That isn't among the levels above, since the state at a charge of 0 misses being stable by 0.31 eV where it comes nearest. In that state, with one unpaired electron and 44% of the atoms' spin on three S and one Ag, it has 4 S at 2.46 to 2.64 Å, where Hg had 4 S at 2.52 to 2.63 Å.", "With the Fermi level less than 0.67 eV below the conduction-band bottom its energy is below zero, so it would form until it had pushed the Fermi level back.", "At a charge of +3 and +2, where it isn't stable, the last carriers may be the band's own, which only so small a cell holds near the defect. Only the nearest neighbours are listed, so longer bonds may be left out."], "on_the_method": {"known_error": "This sort of defect wasn't checked systematically, but donors' levels deeper than 0.1 eV were 0.4 eV from measured ones on average, and anion vacancies' 0.6 eV; formation energies were 0.5 eV off for Schottky and Frenkel pairs, nearly all in halides, and a like calculation of neutral oxygen vacancies was 0.8 eV off."}}, "run_times": {"this_property": ["Our DFT code, r²SCAN single point (16 atoms, 36 k-points): 16 s on 4 vCPUs (Intel Xeon 6975P-C).", "Our DFT code, HSE06 single point with band energies (16 atoms, 54 k-points, bands at 2 k-points): 3.2 min on 16 vCPUs (AMD EPYC).", "Our DFT code, r²SCAN single point with band energies (16 atoms, 64 k-points, bands at 4 k-points): 21 s on 4 vCPUs (AMD EPYC).", "Our DFT code, r²SCAN DFPT Γ-point phonons, permittivity and Born charges with their ground state (16 atoms, 72 k-points, 294-point k-mesh for the density and further k-points of its own for the field's response): 2.9 min on 16 vCPUs (AMD EPYC).", "Our DFT code, r²SCAN DFPT Γ-point phonons with their ground state (16 atoms, 256 k-points): 3.3 min on 16 vCPUs (AMD EPYC).", "pydefect, finite-size charge corrections, 26 runs: 2 to 4 s each on 4 vCPUs (AMD EPYC), summing to 77 s.", "Its runs, timed or not, include those on the perfect crystal, and any on an element, but not those behind its hull of competing phases."]}}